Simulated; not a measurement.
{"formula": "KLiThBr6", "space_group": "P-31c", "property": "band gap", "method": {"name": "HSE06, without phonons or spin–orbit coupling, but for the values that name the coupling", "program": "dft"}, "notes": ["HSE06's band edges were sought on its k-mesh, at points where the ground state's bands lie at or near their edges, and where its own levels pointed to a narrower gap. So a place that symmetry doesn't fix is usually taken from those bands, and is only rough.", "The change that spin–orbit coupling makes to the gap is from HSE06 made self-consistent with it.", "Coordinates of k are in the reciprocal axes of the conventional cell."], "structure": {"cell": {"a": 7.184, "c": 13.882}, "sites": [["K", "2b", 0, 0, 0], ["Li", "2c", "1/3", "2/3", 0.25], ["Th", "2d", "2/3", "1/3", 0.25], ["Br", "12i", 0.0098, 0.3714, 0.1336]], "relaxed_in": "r²SCAN+rVV10", "starting_structure": "a calculated one from the Alexandria database"}, "values": {"band_gap_eV": 5.63, "gap_type": "indirect", "valence_top_at": "near k = (0.18, 0.18, 0.49)", "conduction_bottom_at": "near k = (0.67, −0.33, 0.01)", "least_direct_gap_eV": 5.66, "least_direct_gap_at": "M", "band_gap_with_spin_orbit_eV": 5.44, "least_direct_gap_with_spin_orbit_eV": 5.48}, "ground_state": {"method": "r²SCAN+rVV10", "program": "dft", "energy_above_hull_meV_per_atom": 24, "band_gap_eV": 4.54, "band_gap_with_spin_orbit_eV": 4.34, "magnetic_order": "none"}, "notes_on_the_results": {"on_the_method": {"known_error": "In our tests on ten ionic halides to which it gave 4 to 6 eV, HSE06 was 1.1 to 2.6 eV narrower than the measured band gap."}}, "run_times": {"this_property": ["HSE06 single point with band energies, 2 runs (18 atoms, 12 k-points): 33 s (bands at 2 k-points) and 45 s (bands at 4 k-points) on 16 vCPUs (Intel Xeon).", "HSE06+SOC single point with band energies (18 atoms, 12 k-points, bands at 2 k-points): 3.1 min on 32 vCPUs (Intel Xeon).", "Together these used 2.0 vCPU-hours."]}}